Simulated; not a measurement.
{"title": "Inhibitor's displacement, on α-cristobalite SiO₂(101) with 4.9 single silanols per nm²: first SiMe₃(NMe₂) binds at O–H and loses NMe₂ as HNMe₂; and in this step SiH₂(NEt₂)₂ displaces the grafted silyl group, which leaves with NEt₂", "sort": "inhibitor's displacement", "process": "Steps of this sort occur in area-selective deposition. These molecules and this surface are one of many combinations that were calculated for comparison, and need not be a working process.", "equation": "O–SiMe₃* + SiH₂(NEt₂)₂ → O–SiH₂(NEt₂)* + SiMe₃(NEt₂)", "notation": "A star marks what is bound to the surface. The atoms before a grafted atom count the surface's hydrogens that its ligands have taken, and it may be bonded to more. Me is methyl, NMe₂ is dimethylamido and NEt₂ is diethylamido.", "surface": "α-cristobalite SiO₂(101) with 4.9 single silanols per nm², carrying the product of O–H* + SiMe₃(NMe₂) → O–SiMe₃* + HNMe₂. Its Si atom is bonded to one O of the face's own", "molecules": ["SiMe₃(NMe₂), (dimethylamino)trimethylsilane (DMATMS)", "SiH₂(NEt₂)₂, bis(diethylamino)silane (BDEAS)"], "series": [{"series": "on α-cristobalite SiO₂(101) with 4.9 single silanols per nm²: first SiMe₃(NMe₂) binds at O–H and loses NMe₂ as HNMe₂; and in this step SiH₂L₂ displaces the grafted silyl group, which leaves with L", "what_changes": "the ligand L", "here": "NEt₂"}], "method": {"slab": "The slab was cut from the bulk crystal, with two sheets of tetrahedra. Its lowest layers are held at the bulk's places, and their cut bonds are capped with H. Its top was annealed with the learned potential PET-MAD-S 1.6, and r²SCAN+rVV10 then chose among several forms. The cell has r²SCAN+rVV10's own lattice constants. For this record DFT relaxed all but the 40 held atoms of the slab's 124 (Si₃₃C₃H₂₄O₆₄), in a periodic cell of 12.86 by 12.86 Å at 99° (1.63 nm²) that is 27.5 Å high.", "dft": "Plane-wave PAW DFT in our DFT code, with a cutoff of 540 eV (around which the plane waves fade out), the Γ point alone, Gaussian smearing of 0.01 eV and a dipole correction. Each gas is one molecule in a box, at the same cutoff. Structures were converged on r²SCAN+rVV10's own forces, to 0.03 eV/Å unless a doubt says otherwise, by our optimiser, in which a learned potential only chooses the next point. Each energy is then a single point with a search for lower electronic states, magnetic ones included. The values in HSE06-D3(BJ), rev-vdW-DF2, RPBE and ωB97M-V are such single points on r²SCAN+rVV10's structures, and not those methods' own minima or saddles. RPBE has no dispersion term, so can put a state that dispersion binds, as it does a large adsorbed molecule, far too high.", "search": "Paths were searched with the potential PET-MAD (PET-MAD-S 1.6, learned from r²SCAN without spin), with D3(BJ) added. From 2 choices of reacting atoms it relaxed 288 poses with the bonds half made, tried to climb from 35 of them to saddles, and drove the bonds from 20 other starts, and found 21 paths, repeats included. A second learned potential made 183 further searches for saddles and relaxed 200 poses of the adsorbed gas. 6 of the lowest paths were then tried in DFT. The record gives one that runs downhill from the gas if there is one, and otherwise the lowest, preferring those without side reactions. Each saddle has a negative curvature in DFT, and was followed down on both sides. A lower path, or another reaction altogether, may exist. Any barrier between the gas and the path's start wasn't searched for in DFT.", "zero_point_terms": "They are harmonic, from the vibrations of 13 atoms at and around the reacting bonds, with all the others held. Each is for r²SCAN+rVV10's own states, and needn't suit a method whose value is between others. None is given for a value whose free molecule isn't wholly among those atoms.", "warnings": "The optimiser's points go through the program's interface for dynamics, which can warn of a trajectory's energy whenever the search jumps to an unrelated structure. A real change of electronic state at a given structure shows against its single point, and is then listed as a doubt."}, "known_errors": ["This sort of step hasn't been checked against measurements. Where 17 of our saddles' energies from the gas were set against experiments, mostly for small molecules on silicon and metals, r²SCAN+rVV10 was off by 0.38 eV on average (70% of their mean size), and too low in 16. On the same structures the error was 0.30 eV (55%) in rev-vdW-DF2, 0.28 eV (51%) in RPBE.", "In 97 random steps of this kind, searched with one potential, a second search with twice the tries found a path more than 0.1 eV lower, or one with no barrier, in 16, where barriers averaged 0.9 eV. Three slower ones hadn't ended, and neither search can find a mechanism that wasn't among its routes.", "On our structures, mostly of non-metals, VASP's single points repeated 133 of r²SCAN+rVV10's barriers to 0.008 eV on average (1% of their mean size), and 159 reaction energies to 0.012 eV (1%). A finer k-mesh moved such values by under 0.01 eV on average (under 1%), and by 0.17 eV at most.", "Energies are electronic ones, extrapolated to no smearing, with no zero-point, thermal or entropy terms and no spin–orbit coupling. They hold for this slab and coverage, and the slab's size wasn't varied for this case."], "doubts": ["Some of these results are doubtful; see the notes after them."], "reacting_bonds": {"site_and_mechanism": "across the silyl group's Si–O bond", "bonds_to_form": ["Si125–O98", "Si112–N145"], "bonds_to_break": ["Si112–O98"], "bonds_free_to_break_or_stay": ["Si125–N145"]}, "outcome": "One saddle was found on the path.", "values": [{"quantity": "barrier", "definition": "The energy of the saddle less that of the adsorbed complex. The path itself starts 0.47 eV above the latter, and no barrier between those two was calculated.", "eV": {"r²SCAN+rVV10": 2.38, "HSE06-D3(BJ)": 2.5, "rev-vdW-DF2": 2.33, "RPBE": 2.92, "ωB97M-V": 2.26}, "agreement": "The slab's 4 methods with dispersion span 0.24 eV, or 10% of r²SCAN+rVV10's value.", "zero_point_term_to_add_eV": {"r²SCAN+rVV10": -0.03}}, {"quantity": "saddle's energy from the gas", "definition": "The energy of the saddle less that of the reactants apart. It's negative where the saddle lies below the gas's level.", "eV": {"r²SCAN+rVV10": 1.36, "HSE06-D3(BJ)": 1.43, "rev-vdW-DF2": 1.41, "RPBE": 3.42, "ωB97M-V": 1.2}, "agreement": "The slab's 4 methods with dispersion agree on the sign, and span 0.23 eV, or 17% of r²SCAN+rVV10's value. RPBE, without dispersion, has the same sign as r²SCAN+rVV10."}, {"quantity": "reverse barrier", "definition": "The energy of the saddle less that of the path's end.", "eV": {"r²SCAN+rVV10": 1.97, "HSE06-D3(BJ)": 2.05, "rev-vdW-DF2": 1.97, "RPBE": 2.88, "ωB97M-V": 1.83}, "agreement": "The slab's 4 methods with dispersion span 0.22 eV, or 11% of r²SCAN+rVV10's value.", "zero_point_term_to_add_eV": {"r²SCAN+rVV10": -0.01}}, {"quantity": "largest rise", "definition": "Each method's own largest rise from one state to a later one, between the reactants and the products, among the states that it calculated. In r²SCAN+rVV10 it's from the adsorbed complex to the saddle.", "eV": {"r²SCAN+rVV10": 2.38, "HSE06-D3(BJ)": 2.5, "rev-vdW-DF2": 2.33, "RPBE": 3.42, "ωB97M-V": 2.26}, "agreement": "The slab's 4 methods with dispersion span 0.24 eV, or 10% of r²SCAN+rVV10's value.", "zero_point_term_to_add_eV": {"r²SCAN+rVV10": -0.03}}, {"quantity": "adsorption energy", "definition": "The energy of the adsorbed complex less that of the reactants apart. It's negative where the gas binds, before it reacts. Only places near the reacting sites were searched.", "eV": {"r²SCAN+rVV10": -1.02, "HSE06-D3(BJ)": -1.07, "rev-vdW-DF2": -0.92, "RPBE": 0.49, "ωB97M-V": -1.06}, "agreement": "The slab's 4 methods with dispersion agree on the sign, and span 0.15 eV, or 15% of r²SCAN+rVV10's value. RPBE, without dispersion, has the opposite sign to r²SCAN+rVV10."}, {"quantity": "reaction energy", "definition": "The energy of the products apart less that of the reactants apart. It's negative where the step releases energy. The surface after was relaxed from this path's end, and may not be in its lowest form.", "eV": {"r²SCAN+rVV10": -0.06, "HSE06-D3(BJ)": 0.01, "rev-vdW-DF2": -0.04, "RPBE": 0.19, "ωB97M-V": -0.01}, "agreement": "The slab's 4 methods with dispersion lie on both sides of zero, and span 0.07 eV. RPBE, without dispersion, has the opposite sign to r²SCAN+rVV10."}, {"quantity": "reaction energy before anything leaves", "definition": "The energy of the path's end less that of the reactants apart.", "eV": {"r²SCAN+rVV10": -0.61, "HSE06-D3(BJ)": -0.63, "rev-vdW-DF2": -0.56, "RPBE": 0.54, "ωB97M-V": -0.63}, "agreement": "The slab's 4 methods with dispersion agree on the sign, and span 0.07 eV, or 11% of r²SCAN+rVV10's value. RPBE, without dispersion, has the opposite sign to r²SCAN+rVV10."}, {"quantity": "desorption energy of what leaves", "definition": "The energy of the products apart less that of the path's end. It includes the surface's relaxation afterwards, and no barrier to it was searched for.", "eV": {"r²SCAN+rVV10": 0.55, "HSE06-D3(BJ)": 0.64, "rev-vdW-DF2": 0.52, "RPBE": -0.34, "ωB97M-V": 0.62}, "agreement": "The slab's 4 methods with dispersion agree on the sign, and span 0.12 eV, or 22% of r²SCAN+rVV10's value. RPBE, without dispersion, has the opposite sign to r²SCAN+rVV10."}], "notes": ["A separate search over sites and conformers found no product of this equation alone that lies more than 0.05 eV below this path's.", "No rate is given, since the barrier or the vibrations that were calculated don't support one."], "states": {"about": "All of these are r²SCAN+rVV10's, unless a key names another method. An atom's number is its place in the cell, and a bonded neighbour is any atom within about 1.3 times the sum of the covalent radii, which at a saddle can be a mere contact. Energies count from the surface before the step, with any arriving gas far away. An imaginary wavenumber is from DFT's curvature along a direction that the optimiser's model gave, so its size is a lower limit. Stiff vibrations are the harmonic ones above 1300 cm⁻¹, of the atoms around the reacting bonds alone. A slab's gap and edges are those of the whole thin slab at its k-points, surface states and underside included, so they aren't the material's own. Where a molecule has no bound empty level, its LUMO is a state of its box. The dipole is the whole cell's, and is positive where its positive end is on top.", "in_order": [{"state": "the surface before the step", "is": "a minimum", "lengths_Å": {"Si112–O98": 1.67}, "bonded_neighbours_Å": {"O98": "Si74 1.60, Si112 1.67", "Si112": "O98 1.67, C121 1.86, C117 1.86, C113 1.86"}, "bader_charges_e": {"O98": -1.69, "Si112": 3.05}, "gap_eV": {"r²SCAN+rVV10": 5.97, "HSE06-D3(BJ)": 6.82}, "band_edges_from_the_vacuum_eV": {"r²SCAN+rVV10": {"highest_filled": -7.32, "lowest_empty": -1.35}, "HSE06-D3(BJ)": {"highest_filled": -7.99, "lowest_empty": -1.17}}, "dipole_e_Å": 0.13}, {"state": "the arriving gas", "is": "a molecule of SiC₈H₂₂N₂", "lengths_Å": {"Si125–N145": 1.71}, "stiff_vibrations_per_cm": [2173, 2180], "bonded_neighbours_Å": {"Si125": "H126 1.49, H127 1.49, N130 1.71, N145 1.71", "N145": "C144 1.45, C146 1.46, Si125 1.71"}, "bader_charges_e": {"Si125": 3.02, "N145": -1.55}, "homo_lumo_gap_eV": {"r²SCAN+rVV10": 4.79, "HSE06-D3(BJ)": 5.15}}, {"state": "the adsorbed complex", "is": "a minimum off the path, the lowest that was found with the gas whole, which may lie at another site", "energy_eV": -1.02, "lengths_Å": {"Si125–N145": 1.7, "N130–H103": 1.72, "Si125–H103": 2.6}, "stiff_vibrations_per_cm": [2244, 2267], "bonded_neighbours_Å": {"H103": "O100 1.01", "Si125": "H126 1.48, H127 1.48, N145 1.70, N130 1.76", "N130": "C131 1.47, C129 1.47, Si125 1.76", "N145": "C146 1.46, C144 1.46, Si125 1.70"}, "bader_charges_e": {"H103": 0.62, "Si125": 3.0, "N130": -1.5, "N145": -1.56, "sum over the atoms from the gas": 0.09}, "gap_eV": {"r²SCAN+rVV10": 4.23, "HSE06-D3(BJ)": 5.02}, "dipole_e_Å": 0.53}, {"state": "the path's start", "is": "a minimum", "energy_eV": -0.55, "lengths_Å": {"Si125–O98": 6.19, "Si112–N145": 5.13, "Si112–O98": 1.67, "Si125–N145": 1.72}}, {"state": "the saddle", "is": "a saddle", "energy_eV": 1.36, "lengths_Å": {"Si125–O98": 2.52, "Si112–N145": 1.96, "Si112–O98": 2.22, "Si125–N145": 1.88}, "angles_deg": {"Si112–O98–Si125": 80, "N145–Si125–O98": 70, "O98–Si112–N145": 76, "Si125–N145–Si112": 105}, "imaginary_wavenumber_per_cm": 83, "stiff_vibrations_per_cm": [2316, 2467], "bonded_neighbours_Å": {"O98": "Si74 1.58, Si112 2.22", "Si112": "C121 1.86, C113 1.89, C117 1.92, N145 1.96, O98 2.22", "Si125": "H126 1.45, H127 1.47, N130 1.71, N145 1.88", "N145": "C146 1.51, C144 1.52, Si125 1.88, Si112 1.96"}, "bader_charges_e": {"O98": -1.61, "Si112": 2.95, "Si125": 2.98, "N145": -1.57}, "gap_eV": {"r²SCAN+rVV10": 4.34, "HSE06-D3(BJ)": 5.09}, "dipole_e_Å": 0.68}, {"state": "the path's end", "is": "a minimum", "energy_eV": -0.61, "lengths_Å": {"Si125–O98": 1.63, "Si112–N145": 1.73, "Si112–O98": 5.89, "Si125–N145": 4.26}, "stiff_vibrations_per_cm": [2225, 2238], "bonded_neighbours_Å": {"O98": "Si74 1.61, Si125 1.63", "Si112": "N145 1.73, C121 1.87, C113 1.87, C117 1.88", "Si125": "H127 1.48, H126 1.48, O98 1.63, N130 1.74", "N145": "C146 1.45, C144 1.46, Si112 1.73"}, "bader_charges_e": {"O98": -1.7, "Si112": 3.02, "Si125": 3.05, "N145": -1.52}, "gap_eV": {"r²SCAN+rVV10": 3.62, "HSE06-D3(BJ)": 4.48}, "dipole_e_Å": 0.3}, {"state": "the surface after the step", "is": "a minimum", "lengths_Å": {"Si125–O98": 1.63}, "stiff_vibrations_per_cm": [2211, 2229], "bonded_neighbours_Å": {"O98": "Si74 1.61, Si125 1.63", "Si125": "H126 1.48, H127 1.48, O98 1.63, N130 1.73"}, "bader_charges_e": {"O98": -1.69, "Si125": 3.05}, "gap_eV": {"r²SCAN+rVV10": 5.08, "HSE06-D3(BJ)": 5.94}, "band_edges_from_the_vacuum_eV": {"r²SCAN+rVV10": {"highest_filled": -6.14, "lowest_empty": -1.07}, "HSE06-D3(BJ)": {"highest_filled": -6.82, "lowest_empty": -0.88}}, "dipole_e_Å": 0.37}, {"state": "the leaving gas", "is": "a molecule of SiC₇H₁₉N", "lengths_Å": {"Si112–N145": 1.73}, "bonded_neighbours_Å": {"Si112": "N145 1.73, C113 1.87, C121 1.87, C117 1.88", "N145": "C146 1.45, C144 1.46, Si112 1.73"}, "bader_charges_e": {"Si112": 3.02, "N145": -1.53}, "homo_lumo_gap_eV": {"r²SCAN+rVV10": 4.64, "HSE06-D3(BJ)": 4.99}}]}, "structures": {"about": "Positions in Å of the reacting groups and the atoms that hold them, with the vacuum along +z. The slab is periodic in its plane, so two bonded atoms may be printed a cell apart. The minima and saddles are r²SCAN+rVV10's.", "the path's start": "Si74 1.16 10.65 12.38; O98 1.32 11.35 13.82; Si112 1.13 11.01 15.44; C113 2.32 12.10 16.37; H114 3.33 11.99 15.98; H115 2.05 13.16 16.34; H116 2.33 11.82 17.43; C117 -0.62 11.44 15.88; H118 -0.81 12.51 15.76; H119 -0.86 11.17 16.91; H120 -1.33 10.91 15.23; C121 1.52 9.21 15.72; H122 0.85 8.56 15.15; H123 1.42 8.95 16.78; H124 2.54 8.98 15.42; Si125 -4.02 10.85 16.91; H126 -3.81 10.87 15.44; H127 -3.42 12.07 17.53; C128 -6.64 13.21 16.99; C129 -6.24 12.14 18.00; N130 -5.66 10.95 17.39; C131 -6.62 9.96 16.91; C132 -7.08 8.99 17.99; H133 -5.75 13.58 16.47; H134 -7.32 12.81 16.24; H135 -7.13 14.06 17.48; H136 -5.51 12.56 18.71; H137 -7.11 11.84 18.60; H138 -7.49 10.47 16.47; H139 -6.15 9.39 16.10; H140 -7.53 9.52 18.83; H141 -6.24 8.41 18.37; H142 -7.83 8.30 17.59; C143 -2.78 7.07 16.64; C144 -2.44 8.56 16.60; N145 -3.31 9.38 17.43; C146 -3.30 9.08 18.86; C147 -1.97 9.34 19.55; H148 -3.83 6.91 16.41; H149 -2.58 6.63 17.61; H150 -2.16 6.54 15.91; H151 -1.38 8.69 16.88; H152 -2.52 8.93 15.58; H153 -4.08 9.69 19.33; H154 -3.61 8.04 19.03; H155 -1.18 8.70 19.14; H156 -1.67 10.38 19.42; H157 -2.04 9.13 20.62", "the saddle": "Si74 1.13 10.63 12.62; O98 1.14 11.06 14.15; Si112 2.00 10.89 16.18; C113 2.58 12.64 15.79; H114 2.56 12.86 14.73; H115 2.02 13.37 16.38; H116 3.62 12.72 16.13; C117 2.55 11.01 18.02; H118 2.13 11.87 18.55; H119 3.63 11.20 17.96; H120 2.43 10.14 18.66; C121 3.01 9.41 15.66; H122 2.73 8.53 16.25; H123 4.05 9.61 15.91; H124 2.94 9.15 14.61; Si125 -0.87 11.68 15.54; H126 -1.36 11.12 14.31; H127 -0.03 12.88 15.65; C128 -3.08 14.27 17.33; C129 -2.28 12.98 17.54; N130 -2.30 12.08 16.39; C131 -3.63 11.71 15.89; C132 -4.49 10.95 16.89; H133 -2.77 14.77 16.41; H134 -4.15 14.08 17.27; H135 -2.91 14.95 18.17; H136 -1.23 13.25 17.73; H137 -2.64 12.48 18.45; H138 -4.16 12.61 15.56; H139 -3.49 11.11 14.99; H140 -4.69 11.54 17.78; H141 -4.00 10.02 17.19; H142 -5.45 10.70 16.43; C143 -1.57 8.56 15.77; C144 -0.12 9.02 15.76; N145 0.13 10.36 16.43; C146 -0.31 10.28 17.87; C147 0.08 9.00 18.61; H148 -2.22 9.24 15.22; H149 -1.98 8.45 16.78; H150 -1.62 7.59 15.28; H151 0.51 8.28 16.26; H152 0.23 9.11 14.74; H153 0.09 11.15 18.38; H154 -1.40 10.38 17.88; H155 -0.56 8.16 18.35; H156 1.11 8.71 18.43; H157 -0.03 9.18 19.68", "the path's end": "Si74 1.17 10.62 12.38; O98 1.31 11.33 13.82; Si112 2.49 6.72 17.29; C113 3.91 7.82 17.82; H114 3.95 8.72 17.21; H115 3.84 8.12 18.87; H116 4.86 7.29 17.69; C117 2.46 5.19 18.38; H118 2.37 5.44 19.44; H119 3.37 4.60 18.25; H120 1.61 4.54 18.12; C121 2.76 6.14 15.53; H122 1.94 5.53 15.15; H123 3.68 5.54 15.46; H124 2.88 7.00 14.86; Si125 1.01 11.43 15.42; H126 -0.46 11.41 15.65; H127 1.70 10.30 16.08; C128 3.64 14.37 15.82; C129 3.01 13.07 16.30; N130 1.56 12.97 16.01; C131 0.71 13.67 16.99; C132 0.60 12.98 18.34; H133 3.60 14.45 14.73; H134 3.13 15.25 16.24; H135 4.68 14.41 16.12; H136 3.52 12.24 15.81; H137 3.18 12.94 17.38; H138 1.09 14.69 17.11; H139 -0.29 13.77 16.55; H140 1.57 12.86 18.82; H141 0.15 11.99 18.24; H142 -0.04 13.56 19.01; C143 -0.81 7.99 15.73; C144 -0.20 7.11 16.82; N145 1.03 7.65 17.38; C146 0.85 8.72 18.34; C147 0.52 8.25 19.75; H148 -0.09 8.12 14.92; H149 -1.09 8.97 16.12; H150 -1.71 7.53 15.32; H151 -0.95 6.94 17.62; H152 0.00 6.12 16.40; H153 1.75 9.34 18.36; H154 0.04 9.38 17.98; H155 -0.36 7.61 19.76; H156 1.35 7.69 20.18; H157 0.31 9.10 20.41"}, "notes_on_the_results": {"doubts": ["The path's start lies 0.47 eV above the adsorbed complex. No path up to it was converged, so a higher saddle may lie there. Or a much easier way may start from that complex."]}, "run_times": ["search for the lowest product with the learned potential PET-MAD and D3(BJ), 2 runs (134 to 157 atoms): 604 to 754 s each on 16 vCPUs (AMD EPYC).", "first guesses at the step's saddles with the learned potential PET-MAD and D3(BJ), 2 runs (134 to 157 atoms): 273 to 718 s each on 16 vCPUs (Intel Xeon).", "relaxations with a learned potential, and not DFT, 3 runs (124 to 157 atoms): 37 to 47 s each on one shared H100.", "checks of the proposed structures with the learned potential PET-MAD and D3(BJ), 3 runs (134 to 157 atoms): 56 to 454 s each on 8 vCPUs (AMD EPYC, Intel Xeon).", "r²SCAN+rVV10 relaxation in our DFT code, with the learned potential PET-MAD choosing the steps, 15 runs (112 to 157 atoms): 32 to 320 s each on 16 vCPUs (AMD EPYC, AMD EPYC 9755, Intel Xeon, Intel Xeon 6975P-C).", "r²SCAN+rVV10 single point in our DFT code, with a search for lower electronic states, 18 runs (112 to 157 atoms): 43 to 203 s each on 16 vCPUs (AMD EPYC, AMD EPYC 9755, Intel Xeon).", "r²SCAN+rVV10 relaxation of a molecule in our DFT code, with the learned potential PET-MAD choosing the steps, 2 runs (22 to 28 atoms): 37 to 83 s each on 8 vCPUs (AMD EPYC, AMD EPYC 9755).", "r²SCAN+rVV10 single point of a molecule in our DFT code, with a search for lower electronic states, 2 runs (22 to 28 atoms): 52 to 83 s each on 8 vCPUs (AMD EPYC, AMD EPYC 9755).", "search for the step's paths with the learned potential PET-MAD and D3(BJ) (157 atoms): 7,786 s on 16 vCPUs (Intel Xeon).", "searches for saddles and their ends with a learned potential, and not DFT, 3 runs (157 atoms): 44 to 297 s each on one shared H100.", "turning groups about their bonds, with no energies: 3 s on 4 vCPUs (Intel Xeon).", "r²SCAN+rVV10 relaxation of a molecule in our DFT code, with the learned potential PET-MAD choosing the steps (33 atoms): 34 s on 16 vCPUs (AMD EPYC).", "r²SCAN+rVV10 single point of a molecule in our DFT code, with a search for lower electronic states (33 atoms): 33 s on 16 vCPUs (AMD EPYC).", "r²SCAN+rVV10 search for saddles and their ends in our DFT code, with the learned potential PET-MAD choosing the steps (157 atoms): 5,383 s on 16 vCPUs (Intel Xeon Platinum 8488C).", "rev-vdW-DF2 single point of a molecule in our DFT code, with a search for lower electronic states (33 atoms): 24 s on 16 vCPUs (AMD EPYC).", "RPBE single point of a molecule in our DFT code, with a search for lower electronic states (33 atoms): 16 s on 16 vCPUs (AMD EPYC).", "HSE06-D3(BJ) single point of a molecule in our DFT code, with a search for lower electronic states (33 atoms): 10 s on one H200.", "ωB97M-V single point of a molecule in our DFT code, with a search for lower electronic states (33 atoms): 15 s on one H200.", "rev-vdW-DF2 single point of a molecule in our DFT code, with a search for lower electronic states (28 atoms): 60 s on 8 vCPUs (AMD EPYC 9755).", "RPBE single point of a molecule in our DFT code, with a search for lower electronic states (28 atoms): 36 s on 8 vCPUs (AMD EPYC 9755).", "HSE06-D3(BJ) single point of a molecule in our DFT code, with a search for lower electronic states (28 atoms): 32 s on 16 vCPUs (AMD EPYC).", "ωB97M-V single point of a molecule in our DFT code, with a search for lower electronic states (28 atoms): 78 s on 16 vCPUs (AMD EPYC).", "rev-vdW-DF2 single point in our DFT code, with a search for lower electronic states (124 atoms): 71 s on 16 vCPUs (AMD EPYC).", "RPBE single point in our DFT code, with a search for lower electronic states (124 atoms): 34 s on 16 vCPUs (AMD EPYC).", "HSE06-D3(BJ) single point in our DFT code, with a search for lower electronic states (124 atoms): 19 s on one H200.", "ωB97M-V single point in our DFT code, with a search for lower electronic states (124 atoms): 26 s on one H200.", "rev-vdW-DF2 single points on 4 structures in our DFT code, with a search for lower electronic states (157 atoms): 449 s on 16 vCPUs (Intel Xeon).", "RPBE single points on 4 structures in our DFT code, with a search for lower electronic states (157 atoms): 102 s on 16 vCPUs (AMD EPYC).", "HSE06-D3(BJ) single points on 4 structures in our DFT code, with a search for lower electronic states (157 atoms): 764 s on 16 vCPUs (AMD EPYC).", "ωB97M-V single points on 4 structures in our DFT code, with a search for lower electronic states (157 atoms): 7,131 s on 16 vCPUs (Intel Xeon).", "r²SCAN+rVV10 force constants by finite differences in our DFT code, 6 runs (33 to 157 atoms): 362 to 1,845 s each on 16 vCPUs (AMD EPYC, Intel Xeon).", "r²SCAN+rVV10 force constants by finite differences in our DFT code (28 atoms): 857 s on 8 vCPUs (AMD EPYC 9755)."]}